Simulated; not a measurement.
{"subject": "Segregation of P to the coherent interface of Ir(111) with Ru(0001)", "series": ["Guests at the coherent interface of Ir(111) with Ru(0001), in which the guest changes", "P at the interfaces of Ir (fcc), in which the other material or the faces that meet changes"], "method": "Plane-wave PAW r²SCAN, at a cutoff of 570 eV, with no spin–orbit coupling, zero-point energy or entropy. The periodic cell has 120 sites and one guest for every 0.77 nm² of the interface, 9.4 Å from its images. Its size is fixed, and its second interface, whose atoms are held, is 13.3 Å away across the Ir. The learned potential PET-MAD proposed forms at the interface from 35 starts. r²SCAN relaxed 3 of those forms, mostly the likeliest to be lowest. The perfect crystal, in a cell of 108 sites, was searched likewise. The starts had the guest both on sites and in holes, and an atom that it replaces goes to the perfect crystal. A guest beside a vacancy wasn't tried, and a large one may lie lower there. Nor was it tried on the sites of the Ru or inside that, where it may lie lower. Relaxations ran to 0.015 eV/Å, looser than the program's default, on 6 k-points with a Gaussian smearing of 0.25 eV. Each energy is a single point on 36 k-points, at a smearing of 0.15 eV, with a search for lower electronic states, extrapolated to no smearing. In those the program solves a few k-points and interpolates to the rest, which isn't its default, and the search's trials take a coarser mesh. The other cells' meshes are about as dense. The other methods are such single points on r²SCAN's lowest structures, scaled to their own volume of Ir: PBEsol (360 eV, lengths × 0.9959) and RPBE (360 eV, lengths × 1.011). Neighbours are an element's atoms up to 1.25 times as far as its nearest. A segregation energy is a form's energy less that of the guest's lowest form in the perfect crystal, so a negative one means that the interface binds it. Whether the guest would dissolve or precipitate isn't tested.", "known_errors": "In our tests on 6 cases at interfaces, twice the area moved the lowest segregation energy by 0.04 eV on average (8% of the mean size, and at most 0.11 eV), and the change in the work of separation by 0.07 eV on average (8% of the mean size, and at most 0.18 eV). Harder searches on other potentials found a form over 0.05 eV lower, in the bulk or at the interface, in none of 20 random cases, and on the faces in 4 of 20. None of those tests had a compound wire or SiO2. ", "lab_check": "Too few measurements could be compared to pass or fail our segregation energies at interfaces. Against the only one, a loosely measured enthalpy at Al's interface with Al₂O₃, r²SCAN bound the guest too weakly, by 57% of the measured size.", "clean_interface": {"method": "r²SCAN", "surface_cells_of_wire_and_partner": [1, 1], "angle_between_their_shortest_lattice_vectors_deg": 0.0, "wire_strain_percent": 0, "partner_principal_strains_percent": [0.5, 0.5], "wire_thickness_A": 13.3, "partner_thickness_A": 8.5, "wire_atoms_in_a_full_layer": 12, "wire_atoms_added_at_the_interface": 0, "wires_outer_layers": [{"atoms": 12, "spacing_from_the_partners_first_layer_A": 2.17}], "pairs_across_the_interface": {"Ir-Ru": {"shortest_A": 2.68, "within_3.44_A": {"pairs_per_nm2": 46.9, "mean_A": 2.68}}}, "work_of_separation_J_m2": 5.48, "work_of_parting_one_layer_within_the_wire_J_m2": 4.76, "found_by": "learned potentials' searches over translations and the number of the wire's atoms, with the lowest forms relaxed in r²SCAN. The orientation and termination were chosen, and the interface was kept sharp."}, "in_the_perfect_crystal": [{"form": "in place of Ir", "r²SCAN": {"site_without_the_guest": {"neighbours": "12 Ir at a mean 2.72 Å", "Voronoi_volume_A3": 14.2}, "guest_off_that_site_A": 0.43, "guest_to_neighbours_A": {"Ir": [2.42, 2.43, 2.44, 2.45, 2.72, 2.74, 2.75, 2.76]}, "guest_Voronoi_volume_A3": 14.0, "largest_move_of_the_host_A": 0.03, "guest_Bader_charge_e": 0.17}}, {"form": "interstitial", "r²SCAN": {"nearest_site_of_the_clean_cell_A": 1.92, "guest_to_neighbours_A": {"Ir": [2.18, 2.18, 2.18, 2.18, 2.18, 2.18]}, "guest_Voronoi_volume_A3": 10.3, "largest_move_of_the_host_A": 0.26, "guest_Bader_charge_e": 0.82, "above_the_lowest_eV": 1.87}}], "at_the_interface": [{"form": "in place of Ir, 3.3 Å from the plane", "such_places_per_nm2": 15.62, "r²SCAN": {"site_without_the_guest": {"neighbours": "12 Ir at a mean 2.72 Å", "Voronoi_volume_A3": 14.3}, "guest_off_that_site_A": 0.41, "guest_to_neighbours_A": {"Ir": [2.44, 2.44, 2.44, 2.45, 2.72, 2.73, 2.74, 2.79, 3.02, 3.02]}, "guest_Voronoi_volume_A3": 14.1, "largest_move_of_the_host_A": 0.03, "guest_Bader_charge_e": 0.15, "segregation_energy_eV": -0.06}}, {"form": "in place of Ir, 1.1 Å from the plane", "such_places_per_nm2": 15.62, "r²SCAN": {"site_without_the_guest": {"neighbours": "3 Ru at a mean 2.68 Å and 9 Ir at a mean 2.73 Å", "Voronoi_volume_A3": 14.1}, "guest_off_that_site_A": 0.43, "guest_to_neighbours_A": {"Ru": [2.37, 2.44, 2.6], "Ir": [2.44, 2.5, 2.65, 2.81, 2.84, 2.99, 3.05]}, "guest_Voronoi_volume_A3": 13.9, "largest_move_of_the_host_A": 0.07, "guest_Bader_charge_e": 0.0, "segregation_energy_eV": -0.05}}, {"form": "interstitial, 2.2 Å from the plane", "such_places_per_nm2": 15.62, "r²SCAN": {"nearest_site_of_the_clean_cell_A": 1.91, "guest_to_neighbours_A": {"Ir": [2.18, 2.18, 2.18, 2.19, 2.19, 2.19]}, "guest_Voronoi_volume_A3": 10.4, "largest_move_of_the_host_A": 0.28, "guest_Bader_charge_e": 0.74, "segregation_energy_eV": 1.43}}], "lowest_form": {"segregation_energy_eV": {"r²SCAN": -0.06, "PBEsol": -0.06, "RPBE": -0.05}, "agreement": "In r²SCAN and PBEsol the interface binds the guest. In RPBE the value is within 0.05 eV of zero. They span 0.01 eV, or 17% of the largest."}, "cohesion": {"method": "The cell is parted between its two materials by 13 Å of vacuum, with a dipole correction, and relaxed. The change in the work of separation is the guest's energy on the faces less that in its lowest form at the interface (Rice and Wang's measure), so a positive one strengthens it and a negative one embrittles it. This is ideal brittle parting, with no plasticity, and it matters only as far as the guest gathers there. r²SCAN relaxed 4 of the potential's forms on the faces. The two materials stay joined at the cell's second interface.", "lab_check": "This sort missed its lab check, of the sign of a guest's effect on adhesion. With the guest in the lowest form that counted on either face, r²SCAN (in some cases r²SCAN+rVV10) had the right sign in 12 of 13 cases where it lowers a measured adhesion, and in 6 of 11 where it raises one (3 of 11 before we found values on oxides' faces unsound, and stopped counting them). With the guest kept on the wire's face those were 9 of 13 and 9 of 11. Most of the measurements are loose, and a bare face can be far more reactive than a real one.", "doubts": ["Some of these results are doubtful; see the notes after them."], "with_the_guest_on_the_face_of_the_wire": {"form": "added, 1.8 Å beyond the outermost plane of the face of Ir", "r²SCAN": {"guest_to_neighbours_A": {"Ir": [2.3, 2.3, 2.3]}, "largest_move_of_the_host_A": 0.1, "guest_Bader_charge_e": 0.21, "change_in_work_function_eV": -0.06, "segregation_energy_eV": -3.57}, "change_in_work_of_separation_eV_per_guest": {"r²SCAN": -3.51, "PBEsol": -3.24, "RPBE": -3.25}, "at_this_coverage": {"r²SCAN": {"J_m2": -0.73, "percent_of_the_clean_work": -13.4}}, "agreement": "The methods agree on the sign. In r²SCAN, PBEsol and RPBE it lowers the work of separation of the interface. They span 0.27 eV, or 8% of the largest."}, "with_the_guest_on_the_face_of_the_other_material": {"form": "added, 1.6 Å beyond the outermost plane of the face of Ru", "r²SCAN": {"guest_to_neighbours_A": {"Ru": [2.29, 2.29, 2.29]}, "largest_move_of_the_host_A": 0.15, "guest_Bader_charge_e": -0.2, "change_in_work_function_eV": 0.11, "segregation_energy_eV": -3.54}, "change_in_work_of_separation_eV_per_guest": {"r²SCAN": -3.48, "PBEsol": -3.23, "RPBE": -3.21}, "at_this_coverage": {"r²SCAN": {"J_m2": -0.73, "percent_of_the_clean_work": -13.2}}, "agreement": "The methods agree on the sign. In r²SCAN, PBEsol and RPBE it lowers the work of this parting, which isn't the easiest. They span 0.27 eV, or 8% of the largest."}, "notes_on_the_results": {"doubts": ["The clean Ir parts more easily within itself, so this isn't where the joint would break, and its own atoms may also gain by staying on the other face."]}}, "structure": {"about": "The lowest form at the interface, relaxed in r²SCAN, in Å, from the guest outwards. The interface is normal to z.", "cell": [[8.156, 4.709, 0.0], [-8.156, 4.709, 0.0], [0.0, 0.0, 21.83]], "atoms": "P 0.00 0.00 0.00; Ir -1.07 -2.18 0.24; Ir 0.29 -1.40 -1.98; Ir -2.42 0.18 0.25; Ir -1.07 0.96 -1.98; Ir 1.64 -2.16 0.25; Ir 1.65 0.96 -1.95; Ir -1.05 2.52 0.25; Ir -1.07 -0.61 2.51; Ir 3.00 0.17 0.25; Ir 1.64 2.53 0.25; Ir 1.65 -0.61 2.50; Ir 0.29 1.75 2.50; Ir -2.45 -1.40 -1.98; Ir 3.00 -1.39 -1.96; Ir 0.29 3.31 -1.96; Ir 0.29 -2.95 2.49; Ir -2.42 1.74 2.49; Ir 2.99 1.74 2.48; Ir -1.08 -0.61 -4.20; Ir -1.08 -3.76 -1.98; Ir -3.80 -2.19 0.24; Ir -3.81 0.96 -1.98; Ir 1.64 -0.62 -4.19; Ir 1.63 -3.75 -1.97; Ir 0.28 1.74 -4.19; Ir 0.26 -4.53 0.24; Ir -3.80 2.51 0.24; Ir -2.44 -2.96 2.49; Ir -3.79 -0.61 2.49; Ir 4.36 0.96 -1.97; Ru 0.28 -1.40 4.67; Ru -1.08 0.96 4.67; Ir 3.01 -2.97 2.49; Ru 1.64 0.96 4.67; Ir 4.37 -0.62 2.49; Ir 0.28 -2.98 -4.21; Ir -2.45 1.74 -4.21; Ir -5.17 0.17 0.24; Ru -2.43 -1.39 4.66; Ir 3.00 1.74 -4.20; Ir -2.43 -2.97 -4.19; Ir -3.80 -0.61 -4.19; Ir -5.16 -1.40 -1.97; Ru 2.99 -1.39 4.65; Ru 0.28 3.30 4.65; Ir 5.71 0.16 0.24; Ir 2.99 -2.97 -4.19; Ir 4.36 -0.61 -4.19; Ru -1.08 -3.75 4.66; Ru -3.79 0.95 4.66; Ru 1.64 -3.75 4.66; Ir 5.72 -1.40 -1.97; Ir 0.28 0.17 -6.40; Ru 4.36 0.96 4.66; Ir -1.08 -2.18 -6.41; Ir -2.44 0.17 -6.41; Ru -1.08 -0.61 6.78; Ir 1.64 -2.18 -6.41; Ir -1.08 2.53 -6.41; Ru 1.64 -0.61 6.78; Ir -6.51 -0.61 2.49; Ru 0.28 1.74 6.78; Ir 3.00 0.17 -6.41; Ir 1.64 2.52 -6.41; Ru -5.16 -1.40 4.66; Ru 0.28 -2.97 6.77; Ru -2.44 1.74 6.77; Ru 5.72 -1.40 4.66; Ir 7.08 -0.61 2.49; Ru 3.00 1.74 6.77; Ir -3.80 -2.19 -6.40; Ir -6.52 -0.62 -4.19; Ru -2.44 -2.97 6.77; Ru -3.80 -0.62 6.77; Ir 0.28 -4.54 -6.41; Ru 3.00 -2.97 6.77; Ir 4.36 -2.18 -6.41; Ru 4.36 -0.62 6.77; Ir -5.16 0.17 -6.41; Ir 7.08 -0.62 -4.19; Ir 5.72 0.17 -6.41; Ir 0.28 -1.40 -8.66; Ir -1.08 0.96 -8.66; Ir 1.64 0.96 -8.66; Ru 0.28 -1.40 8.89; Ru -1.08 0.96 8.89; Ru 1.64 0.96 8.89; Ir -2.44 -1.40 -8.66; Ir 3.00 -1.40 -8.66; Ir 0.28 3.31 -8.66; Ru -2.44 -1.40 8.89; Ru -6.52 -0.61 6.77; Ru 3.00 -1.40 8.89; Ru 0.28 3.31 8.89; Ir -1.08 -3.75 -8.66; Ir -3.80 0.96 -8.66; Ir 1.64 -3.75 -8.66; Ru -1.08 -3.75 8.89; Ru -3.80 0.96 8.89; Ir 4.36 0.96 -8.66; Ru 1.64 -3.76 8.89; Ru 7.08 -0.61 6.77; Ru 4.36 0.96 8.89; Ir -5.16 -1.40 -8.66; Ru -5.16 -1.40 8.89; Ir 5.72 -1.40 -8.66; Ru 5.71 -1.40 8.89; Ru -1.08 -0.61 -10.83; Ru 1.64 -0.61 -10.83; Ru 0.28 1.74 -10.83; Ru 0.28 -2.97 -10.83; Ru -2.44 1.74 -10.83; Ru 3.00 1.74 -10.83; Ru -2.44 -2.97 -10.83; Ru -3.80 -0.61 -10.83; Ru 3.00 -2.97 -10.83; Ru 4.36 -0.61 -10.83; Ru -6.52 -0.61 -10.83; Ru 7.08 -0.61 -10.83"}, "run_times": ["relaxations with the learned potential PET-MAD, which propose the guest's sites, 3 runs (108 to 120 atoms): 124 to 144 s each on 16 vCPUs (AMD EPYC).", "r²SCAN relaxation, 8 runs (108 to 121 atoms): 135 to 843 s each on 8 vCPUs (AMD EPYC, Intel Xeon).", "r²SCAN single point, with a search for lower electronic states, in the DFT code, 6 runs (108 to 121 atoms): 302 to 1,723 s each on 16 vCPUs (AMD EPYC, Intel Xeon).", "r²SCAN single point, with a search for lower electronic states, in the DFT code, 3 runs (108 to 120 atoms): 38 to 90 s each on one H200.", "PBEsol stresses of the perfect crystal, for its lattice, in the DFT code (1 atoms): 5 s on 16 vCPUs (AMD EPYC).", "PBEsol single point, with a search for lower electronic states, in the DFT code, 2 runs (108 atoms): 196 to 230 s each on 8 vCPUs (AMD EPYC).", "RPBE stresses of the perfect crystal, for its lattice, in the DFT code (1 atoms): 5 s on 16 vCPUs (AMD EPYC).", "RPBE single point, with a search for lower electronic states, in the DFT code, 2 runs (108 atoms): 175 to 528 s each on 8 vCPUs (AMD EPYC, Intel Xeon).", "PBEsol single point, with a search for lower electronic states, in the DFT code, 2 runs (120 atoms): 430 to 502 s each on 16 vCPUs (AMD EPYC, Intel Xeon).", "RPBE single point, with a search for lower electronic states, in the DFT code, 2 runs (120 atoms): 327 to 453 s each on 16 vCPUs (AMD EPYC).", "r²SCAN relaxation (120 atoms): 16 s on one H200.", "r²SCAN relaxation, 5 runs (120 to 121 atoms): 369 to 1,938 s each on 16 vCPUs (AMD EPYC, AMD EPYC 9755, Intel Xeon).", "r²SCAN single point, with a search for lower electronic states, in the DFT code, in which at least one calculation stopped for want of memory, 3 runs: 156 to 302 s each on 16 vCPUs (AMD EPYC, Intel Xeon).", "r²SCAN single point, with a search for lower electronic states, in the DFT code (121 atoms): 983 s on 32 vCPUs (Intel Xeon).", "r²SCAN single point, with a search for lower electronic states, in the DFT code, 2 runs (121 atoms): 95 to 101 s each on one H100.", "PBEsol single point, with a search for lower electronic states, in the DFT code, 4 runs (120 to 121 atoms): 29 to 49 s each on one H100.", "RPBE single point, with a search for lower electronic states, in the DFT code, 4 runs (120 to 121 atoms): 33 to 41 s each on one H100."]}